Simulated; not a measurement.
{"material": "amorphous Si₉₄Mg₆ oxynitride with 73% N", "nominal_atomic_percent": {"Mg": 2.48, "N": 42.85, "O": 15.85, "Si": 38.82}, "how_its_cells_were_made": "The learned potential PET-MAD-S 1.6 cooled 6 melts of about 100 atoms (starting temperature 3600 to 4200 K) at 79 to 93 K/ps, with its pressure corrected to DFT's, to 45% of their starting temperature, and then to 300 K in a few ps. VASP, in r²SCAN+rVV10 without spin, then relaxed each glass's atoms and volume at 0 K. Springs kept the hot anions from pairing. So fast a quench leaves more disorder than a real glass has, and the composition may really crystallise or unmix.", "cell": "Number 3 of 6. One cell's values scatter about the glass's.", "atoms_in_the_cell": {"Mg": 2, "N": 44, "O": 16, "Si": 40}, "structure": {"method": "A learned potential's quench, last relaxed in r²SCAN+rVV10 by our DFT code.", "cubic_cell_side_angstrom": 10.578, "positions_angstrom": {"Mg": [[7.83, 8.93, 1.88], [7.53, 5.01, 5.52]], "N": [[2.33, 0.15, 10.3], [0.1, 6.66, 3.01], [0.54, 1.4, 0.8], [0.88, 8.79, 1.65], [9.21, 1.31, 2.86], [2.23, 1.01, 5.6], [0.69, 8.02, 5.08], [5.76, 9.79, 6.0], [2.88, 3.07, 0.2], [8.22, 3.34, 6.42], [7.56, 2.93, 1.24], [0.81, 9.94, 7.27], [0.22, 2.3, 6.26], [1.59, 2.44, 3.15], [3.51, 5.99, 6.2], [1.14, 4.96, 7.49], [0.12, 9.21, 10.01], [4.55, 2.94, 2.89], [2.3, 4.87, 2.33], [4.94, 7.89, 7.38], [2.87, 3.5, 5.66], [5.26, 1.79, 5.43], [3.67, 8.1, 9.67], [4.67, 5.71, 3.45], [10.13, 7.49, 7.9], [7.58, 0.08, 0.78], [7.21, 3.33, 9.05], [8.18, 0.74, 5.55], [10.03, 3.93, 2.36], [4.59, 3.14, 8.03], [4.78, 9.8, 0.49], [6.43, 7.67, 1.02], [2.08, 7.51, 7.64], [3.48, 5.59, 9.08], [6.72, 1.03, 3.24], [1.42, 2.06, 8.47], [7.86, 5.24, 0.59], [0.87, 5.07, 4.79], [7.88, 5.6, 7.62], [3.1, 9.19, 5.79], [3.77, 6.82, 1.1], [5.52, 4.35, 5.34], [7.74, 8.26, 6.95], [1.09, 6.61, 10.15]], "O": [[5.58, 1.44, 9.98], [9.13, 7.52, 0.96], [6.41, 9.71, 9.07], [9.07, 6.4, 5.48], [8.34, 9.32, 3.65], [3.89, 10.37, 8.2], [6.13, 6.92, 5.24], [8.9, 9.99, 8.39], [6.63, 1.23, 7.61], [4.01, 0.3, 3.6], [9.75, 3.66, 8.65], [5.28, 4.2, 10.57], [7.88, 7.59, 9.41], [7.24, 4.5, 3.32], [1.65, 9.87, 3.63], [2.67, 7.45, 3.4]], "Si": [[3.67, 6.82, 7.76], [6.18, 10.56, 10.47], [9.08, 2.07, 6.0], [3.62, 9.81, 9.76], [3.34, 6.24, 2.58], [7.71, 1.37, 1.82], [1.6, 8.59, 6.39], [1.83, 1.79, 10.2], [10.32, 9.21, 8.39], [8.33, 4.26, 1.99], [4.53, 3.17, 6.22], [0.01, 2.18, 2.27], [1.29, 0.97, 7.05], [6.47, 0.75, 6.1], [2.83, 10.35, 4.58], [8.73, 6.89, 7.09], [4.81, 5.92, 5.14], [10.5, 6.58, 4.71], [1.77, 2.46, 4.89], [6.24, 8.16, 6.3], [0.11, 7.83, 0.45], [7.72, 6.91, 0.29], [8.22, 0.29, 3.9], [1.21, 8.27, 3.31], [2.1, 5.0, 5.99], [0.89, 6.52, 8.36], [0.51, 3.4, 7.82], [5.97, 2.26, 8.63], [6.9, 3.92, 0.0], [2.93, 3.27, 2.07], [4.33, 9.44, 6.93], [4.88, 8.06, 0.54], [2.84, 6.72, 10.27], [7.68, 8.94, 8.52], [5.14, 1.46, 3.71], [0.7, 5.05, 2.99], [5.54, 4.24, 3.54], [3.99, 4.0, 9.55], [8.28, 4.06, 7.96], [0.93, 10.2, 0.59]]}}, "density": {"method": "The volume that VASP's r²SCAN+rVV10 gave after the learned potential's quench.", "known_error": "It was 4% from the measured density (root mean square) in 45 oxide glasses and dense films.", "g_per_cm3": 2.87}, "thermal_conductivity": {"method": "Calculated by the harmonic theory of Allen and Feldman, in r²SCAN+rVV10 without spin, by our plane-wave PAW DFT code. That relaxed the cell's atoms again at its volume, to 0.003 eV/Å, and found its force constants by perturbation theory, at 500 eV and Γ. They were interpolated to 4×4×4 wavevectors, with the long-ranged forces of the Born charges. A mode's diffusivity sums its couplings to the others by the heat flux, and we gave that sum's delta function a Gaussian's standard deviation of 1.7 meV, which is four spacings of the lower half of the modes. The modes have Bose–Einstein statistics, and the structure is frozen at every temperature. Anharmonicity, the long free paths of sound waves, any electrons' heat and a film's interfaces are left out.", "known_error": "It usually reads low, and it failed its check on films. For about 55 bulk oxide glasses at room temperature, it gave a median 0.8 of the measured value, and 0.65 to 1.1 for eight in ten. About a quarter of those were measured as diffusivities, which we multiplied by our own heat capacities. For 19 oxide and nitride films the median was 0.8 too, but that range was 0.5 to 1.6, and it predicted the changes between one laboratory's films no better than assuming none. In–Zn and In–Ga–Zn oxides read 0.45 to 0.75, and no oxide of Hf or Zr could be checked. Other temperatures are nearly unchecked, and the cold values can be much lower still, as Si₃N₄'s was at 100 K.", "cautions": ["Some of these results are doubtful; see the notes after them."], "at_300_k_w_per_m_k": 1.25, "along_x_y_and_z_at_300_k_w_per_m_k": [1.28, 1.28, 1.18], "by_temperature_w_per_m_k": {"100 K": 0.453, "150 K": 0.738, "200 K": 0.958, "250 K": 1.12, "300 K": 1.25, "400 K": 1.41, "500 K": 1.52, "600 K": 1.58}, "notes_on_the_results": {"cautions": ["In this cell, halving or doubling the Gaussian changes the value at 100 K by 12%."]}}, "dielectric_response": {"method": "Perturbation theory in r²SCAN+rVV10 by our DFT code, on a shifted 2×2×2 mesh, with the ions' part from the harmonic modes at Γ. One soft mode can dominate that part in a cell.", "known_error": "These weren't themselves checked against measurements. In 356 oxide cells both constants were a median 2% above those of a method in VASP, whose static constant erred by about 25% against measured oxides. That one was 1.6 to 1.8 times too high for five of nine films with much La or Zr, and only 0.4 to 0.6 of the four highest measured constants, those of Nb₂O₅, SrTa₂O₆, LaLuO₃ and a bismuth borate.", "electronic_dielectric_constant": 3.59, "static_dielectric_constant": 7.71, "mean_born_charges_e": {"Mg": 2.05, "N": -2.32, "O": -1.94, "Si": 3.22}}, "run_times": ["r²SCAN+rVV10 relaxation, perturbation theory with a field and Allen–Feldman sums in our DFT code (102 atoms): 348 s on 16 vCPUs (AMD EPYC)."]}